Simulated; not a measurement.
{"formula": "KAl9O14", "space_group": "P2_1/c", "property": "orbital make-up of the electronic states", "method": {"name": "r²SCAN, with Löwdin's projections of the states", "program": "our DFT code", "known_error": "In our tests on 61 crystals, our DFT code and VASP agreed within 0.05 eV on a centre and 1 point on a share nine times in ten, but another choice of orbitals often changes a share by 10 to 60% of itself, and typically moves a centre by 0.1 eV, or by 0.3 for an early metal's d and 0.7 for a metal's p."}, "notes": ["Our DFT code projects the states on free atoms' orbitals, made orthogonal by Löwdin's method, and our own script averages over energy, so counts and shares are approximate.", "A shell's centre is the mean energy of the middle 80% of its filled states, over all its element's atoms, and its marks are the means around their 10% and 90% points. Its count includes its share of the bonds, so a formally empty shell has one too.", "What a shell has below the lowest energy that is counted, as in the 2s bands of N, O and F, is left out, so its count can be short.", "Energies are from the valence-band top, and states are counted down to −12 eV, or −17 for K 3p. A shell may have gaps between its marks, so its centre is a mean and needn't be a level. Weight in a distant band can pull a mark far out, and the centre too.", "The shares of the highest filled and the lowest empty state are means over any states that are degenerate with them. Those within 0.3 eV can differ, since a flatter band nearby can outweigh that state.", "The remaining notes are on the crystal's structure and ground state.", "The gap in r²SCAN is typically 20 to 30% too narrow, by our tests."], "caution": "Some of these results are doubtful; see the notes after them.", "structure": {"cell": {"a": 8.197, "b": 7.68, "c": 9.694, "beta": 121.76}, "sites": [["K", "2a", 0, 0, 0], ["Al", "2b", 0.5, 0, 0], ["Al", "4e", 0.1739, 0.0024, 0.6716], ["Al", "4e", 0.1762, 0.1884, 0.4075], ["Al", "4e", 0.2293, 0.6655, 0.8784], ["Al", "4e", 0.4345, 0.3233, 0.7785], ["O", "4e", 0.0794, 0.7073, 0.2101], ["O", "4e", 0.0959, 0.5628, 0.9492], ["O", "4e", 0.2455, 0.1027, 0.8744], ["O", "4e", 0.2541, 0.2059, 0.6147], ["O", "4e", 0.2941, 0.0415, 0.3323], ["O", "4e", 0.4067, 0.7133, 0.5385], ["O", "4e", 0.4275, 0.5831, 0.2888]], "relaxed_in": "r²SCAN", "starting_structure": "a measured one from the Crystallography Open Database"}, "values": {"filled_shells": {"K 3p": {"electrons_per_atom": 5.9, "centre_eV": -11.86, "lower_mark_eV": -11.9, "upper_mark_eV": -11.8}, "Al 3p": {"electrons_per_atom": 0.7, "centre_eV": -3.7, "lower_mark_eV": -5.5, "upper_mark_eV": -1.7}, "O 2p": {"electrons_per_atom": 5.2, "centre_eV": -2.69, "lower_mark_eV": -5.4, "upper_mark_eV": -0.7}}, "shares_within_0.3_eV_of_the_valence_band_top_percent": {"O 2p": 97, "Al 3p": 1, "the rest": 2}, "shares_within_0.3_eV_of_the_conduction_band_bottom_percent": {"Al 3p": 9, "O 2p": 3, "the rest": 88}, "shares_of_the_highest_filled_state_percent": {"O 2p": 98, "Al 3p": 1, "the rest": 1}, "shares_of_the_lowest_empty_state_percent": {"Al 3p": 5, "O 2p": 1, "the rest": 93}}, "ground_state": {"method": "r²SCAN", "program": "our DFT code", "energy_above_hull_meV_per_atom": 16, "magnetic_order": "none"}, "notes_on_the_results": {"notes": ["The highest energy at which K 3p holds most of the states is −11.83 eV, and the next band begins 5.25 eV above that.", "The rest of the states lies in shells that aren't named, such as most elements' outer s, or in no orbital, as between the atoms. At the conduction-band bottom it is so large that the named shells are a poor description. Most metals' empty p shells aren't projected on, so their neighbours' counts and shares take in part of that weight."]}, "run_times": {"this_property": ["Our DFT code, r²SCAN single point with density of states (48 atoms, 48 k-points, 448-point k-mesh for the density of states): 1.9 min on 16 vCPUs (AMD EPYC)."]}}